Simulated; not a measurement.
{"material": "amorphous SiO₂/largely crystalline HfO₂ with an oxide layer of 50% Al and 50% Mg, at 3.6×10¹⁴ cations/cm²", "family": "thinner and thicker dipole layers between amorphous silica and largely crystalline hafnia", "design": {"dopant": "Mg", "codopant": "Al", "share": 50, "cations": 4}, "added_cations_1e14_per_cm2": {"Al": 1.81, "Mg": 1.81}, "method": "Learned potentials made this structure. NEP89 quenched the two films, and PET-MAD relaxed them, and then, with every mass set to 25 u, melted the middle of the stack at 5000 K, held it at 3200 K for 4.5 ps, cooled it to 1400 K in 9 ps and then to 100 K, and relaxed it. r²SCAN at 500 eV (PAW, Γ point, dipole correction) then relaxed it for up to 12 steps, towards 0.12 eV/Å. Atoms tagged 0 stayed where the potentials put them, and those tagged 2 moved as one body. The undoped stacks' and crystalline oxides' values were calculated beforehand in the DFT code, with the same PAW files. A threshold shift is the vacuum step of a blank, which is the same stack with a layer of HfO₂, less this stack's. The blank's layer has as many cations as this one. What HSE06 adds to the blank is taken from a blank with eight. No cell was tested for whether bonds still join the silica to the hafnia.", "check_against_measurements": "At this dose the method failed its check. With La, Al and Y, mean shifts from the blank were 0.165 V off, where predicting no shift gives 0.166, though the three came out in the measured order. From the stack with no layer, which wasn't the check's zero, they were 0.05 V off. The measured values were interpolated or scaled from other doses, and the other elements and quantities are unchecked at this one. Measured with Al alone, in other stacks: +40 mV for each 10¹⁴/cm² (Suarez-Segovia et al., IEEE Electron Device Letters), and +0.12 V for 0.56 nm of its oxide (Zheng et al., IEEE Transactions on Electron Devices, 2022). Measured with Mg alone, in other stacks: −0.2 V (Ritzenthaler et al., ICICDT 2015) and −0.5 V (Sato et al., VLSI Symposium 2008), both at unknown doses.", "limits": "There is no silicon channel, gate metal or fixed charge, and the layer was put at the interface by hand. The potentials have no explicit long-range electrostatics. PET-MAD's energies favour large dipoles more than r²SCAN's do, so it probably exaggerates differences between layers. The slab's free faces can set its gap. The melt's height is fixed by an assumed volume for each oxide, which the added thickness mostly repeats.", "note": "This is one small glass. Its step scatters from glass to glass by 0.6 to 1.2 V, depending on the layer, so only the mean of many is a prediction. A state's shares are as the DFT code divides it among the atoms, and another division would give other shares.", "zero_of_the_shifts": "The blank only adds HfO₂ to HfO₂, which should shift nothing, yet its vacuum step lies 0.21 ± 0.05 V from that of the stack with no layer, for an unknown cause. So the zero of these shifts is unsure by about that much, and those from the blank were mostly more negative than the measured ones. This layer's mean shift is negative from the blank and positive from the stack with no layer, so the calculation doesn't show which way it moves a threshold.", "threshold_shift_of_all_cells_V": {"mean": -0.054, "standard_error": 0.075, "cells": 126, "mean_from_the_stack_with_no_layer": 0.156}, "r2SCAN": {"vacuum_step_hafnia_less_silica_eV": -2.485, "slab_gap_eV": 2.587, "highest_filled_state_shares": {"O": 0.95, "Si": 0.04, "Hf": 0.0, "Al": 0.0, "Mg": 0.01}, "lowest_empty_state_shares": {"O": 0.38, "Si": 0.0, "Hf": 0.61, "Al": 0.0, "Mg": 0.0}, "threshold_shift_V": 1.237, "largest_force_left_eV_per_angstrom": 0.108, "dopants": {"Al": {"effective_coordination_number": 4.61, "oxygen_bond_angstrom": 1.851, "share_of_its_oxygens_on_Si": 0.4, "share_of_its_oxygens_on_Hf": 0.7}, "Mg": {"effective_coordination_number": 4.03, "oxygen_bond_angstrom": 2.02, "share_of_its_oxygens_on_Si": 0.75, "share_of_its_oxygens_on_Hf": 0.38}}, "Si_O_Si_bridges": 42, "oxygens_on_one_Si": 12, "O_O_bonds": 0}, "structure_from_the_learned_potentials": {"cell_angstrom": [10.5, 10.5, 27.0], "elements": "O O O O O O O O O O Si O O Si O Si O Si Si Si O O Si O Si Si O O O O O O O O O Si Si Si Si O O O O Si Si Si Si O O O O O O Si O Si Si Si O Si Si O O O Si O O O O O O O Hf O O Hf O O O Hf Hf O Hf O Hf Hf Hf Hf O Hf O O Hf O O O Hf Hf Hf O O O O O O O O O O O O Hf Hf O Hf Hf O O O Hf O O Hf O O O O O Hf O O O O O O Hf O O Hf O O O O Hf O Al Mg O Mg O O Al O", "tags": "000000101001100110010111001110000001011111110011010100101011101010111111111211222211112211212122112222211112221211221211111121212122122122112222111111111", "positions_angstrom": [[5.554, 1.892, 6.107], [6.562, 4.452, 5.598], [10.26, 9.547, 7.544], [0.335, 1.472, 8.663], [4.855, 10.169, 7.471], [3.696, 0.195, 5.13], [9.642, 4.649, 11.736], [0.95, 10.071, 5.217], [1.619, 8.551, 12.144], [6.982, 8.707, 7.572], [5.445, 3.518, 6.401], [2.03, 6.025, 13.386], [4.868, 1.149, 11.132], [2.313, 3.588, 6.034], [0.058, 5.784, 7.81], [4.265, 6.523, 9.552], [1.031, 3.035, 13.626], [0.138, 5.9, 6.195], [1.889, 1.726, 8.266], [4.712, 7.83, 12.415], [4.656, 7.613, 8.376], [2.711, 6.064, 9.11], [1.215, 7.448, 13.263], [7.896, 4.013, 9.824], [2.177, 0.62, 5.59], [10.296, 10.442, 8.872], [7.822, 5.969, 14.163], [2.278, 0.476, 11.725], [8.978, 2.242, 11.462], [8.821, 9.131, 5.513], [3.919, 3.954, 5.943], [5.776, 3.847, 7.991], [0.394, 7.495, 5.845], [2.238, 0.575, 7.199], [6.264, 9.827, 5.331], [5.851, 10.37, 11.173], [7.304, 8.705, 5.958], [3.302, 1.578, 11.05], [1.077, 5.588, 9.2], [10.237, 6.967, 12.833], [8.9, 0.147, 9.667], [5.667, 5.622, 9.616], [4.048, 7.228, 11.048], [5.562, 1.612, 15.253], [7.601, 5.665, 6.041], [6.919, 4.729, 8.795], [8.822, 0.643, 11.217], [5.206, 9.34, 12.198], [7.612, 5.646, 7.663], [1.076, 4.175, 9.908], [9.173, 5.46, 5.594], [10.112, 10.476, 12.017], [2.057, 3.175, 7.582], [10.387, 9.056, 6.001], [0.852, 9.7, 9.876], [5.102, 0.3, 5.987], [7.515, 7.058, 12.967], [5.566, 8.991, 8.337], [3.071, 2.918, 11.896], [1.087, 9.911, 11.462], [8.291, 3.731, 11.396], [7.103, 7.134, 5.504], [5.934, 6.836, 12.745], [1.957, 2.213, 5.168], [9.726, 6.279, 11.47], [1.336, 4.87, 5.684], [5.934, 9.601, 9.767], [8.185, 6.794, 11.484], [5.473, 2.859, 14.19], [0.196, 6.598, 10.227], [2.914, 1.644, 9.493], [7.332, 0.27, 11.704], [4.307, 8.171, 15.802], [0.339, 9.724, 17.538], [8.545, 4.875, 17.476], [1.293, 7.083, 20.337], [7.914, 7.335, 18.177], [8.024, 10.113, 17.263], [8.293, 5.718, 21.813], [10.043, 4.418, 21.442], [4.796, 1.834, 20.34], [4.796, 5.715, 21.809], [0.066, 4.754, 17.674], [9.217, 7.973, 15.891], [10.065, 2.493, 14.773], [7.873, 6.436, 16.238], [6.541, 9.667, 21.439], [6.546, 4.422, 21.44], [1.976, 4.205, 17.941], [6.663, 8.928, 18.022], [6.542, 8.194, 20.047], [6.495, 8.045, 16.042], [1.292, 1.832, 20.341], [3.222, 6.466, 15.962], [1.292, 8.523, 21.862], [8.291, 0.465, 21.817], [3.376, 5.787, 17.852], [9.704, 0.855, 17.475], [10.041, 9.669, 21.44], [3.044, 2.944, 20.056], [10.044, 2.944, 20.054], [8.29, 8.524, 21.859], [4.797, 3.275, 21.866], [4.771, 7.188, 18.186], [1.828, 1.504, 17.823], [4.68, 4.228, 17.829], [4.467, 1.612, 18.272], [4.79, 0.465, 21.812], [10.043, 8.194, 20.05], [3.043, 8.196, 20.05], [1.179, 8.171, 14.684], [8.293, 7.082, 20.335], [3.271, 2.851, 17.128], [0.51, 5.622, 15.95], [4.792, 7.083, 20.335], [3.044, 4.418, 21.442], [6.337, 0.248, 14.829], [1.294, 5.714, 21.81], [6.545, 4.841, 15.952], [6.797, 3.666, 17.643], [1.306, 6.778, 18.155], [6.373, 2.19, 16.525], [0.674, 8.059, 16.573], [2.894, 3.92, 15.408], [8.294, 3.275, 21.867], [8.296, 2.135, 18.306], [10.04, 5.666, 19.854], [3.993, 8.044, 13.88], [8.293, 1.832, 20.342], [4.966, 9.669, 17.256], [1.293, 3.272, 21.87], [3.036, 0.417, 19.856], [2.661, 8.985, 16.634], [3.043, 5.667, 19.856], [10.039, 0.416, 19.857], [3.201, 0.007, 17.853], [4.793, 8.523, 21.863], [6.54, 0.417, 19.856], [7.99, 9.632, 15.138], [8.397, 3.279, 14.542], [1.29, 0.464, 21.814], [6.545, 5.667, 19.852], [6.546, 2.945, 20.053], [3.042, 9.67, 21.44], [7.086, 4.045, 12.364], [6.918, 4.135, 14.148], [1.178, 3.729, 11.764], [10.365, 2.843, 16.728], [3.325, 2.836, 13.84], [9.492, 0.595, 15.368], [3.932, 1.407, 15.652], [2.059, 5.409, 15.017], [7.852, 8.543, 13.52]]}, "structure_after_r2SCAN": {"cell_angstrom": [10.5, 10.5, 27.0], "elements": "O O O O O O O O O O Si O O Si O Si O Si Si Si O O Si O Si Si O O O O O O O O O Si Si Si Si O O O O Si Si Si Si O O O O O O Si O Si Si Si O Si Si O O O Si O O O O O O O Hf O O Hf O O O Hf Hf O Hf O Hf Hf Hf Hf O Hf O O Hf O O O Hf Hf Hf O O O O O O O O O O O O Hf Hf O Hf Hf O O O Hf O O Hf O O O O O Hf O O O O O O Hf O O Hf O O O O Hf O Al Mg O Mg O O Al O", "tags": "000000101001100110010111001110000001011111110011010100101011101010111111111211222211112211212122112222211112221211221211111121212122122122112222111111111", "positions_angstrom": [[5.554, 1.892, 6.107], [6.562, 4.452, 5.598], [10.26, 9.547, 7.544], [0.335, 1.472, 8.663], [4.855, 10.169, 7.471], [3.696, 0.195, 5.13], [9.641, 4.536, 11.62], [0.95, 10.071, 5.217], [1.598, 8.395, 12.025], [6.982, 8.707, 7.572], [5.445, 3.518, 6.401], [1.86, 5.721, 13.1], [4.755, 0.983, 11.269], [2.313, 3.588, 6.034], [0.058, 5.784, 7.81], [4.261, 6.479, 9.486], [0.881, 3.331, 13.717], [0.138, 5.9, 6.195], [1.889, 1.726, 8.266], [4.68, 7.62, 12.355], [4.656, 7.613, 8.376], [2.729, 6.029, 8.988], [1.161, 7.22, 13.062], [7.91, 3.9, 9.736], [2.177, 0.62, 5.59], [10.296, 10.442, 8.872], [7.783, 5.668, 13.975], [2.169, 0.402, 11.79], [9.005, 2.109, 11.483], [8.821, 9.131, 5.513], [3.919, 3.954, 5.943], [5.776, 3.847, 7.991], [0.394, 7.495, 5.845], [2.238, 0.575, 7.199], [6.264, 9.827, 5.331], [5.794, 10.242, 11.231], [7.304, 8.705, 5.958], [3.211, 1.475, 11.093], [1.111, 5.558, 9.141], [10.131, 6.874, 12.672], [8.884, 0.092, 9.656], [5.681, 5.608, 9.612], [3.969, 7.115, 10.988], [5.602, 1.238, 15.088], [7.601, 5.665, 6.041], [6.919, 4.729, 8.795], [8.778, 0.519, 11.213], [5.218, 9.127, 12.211], [7.612, 5.646, 7.663], [1.165, 4.178, 9.915], [9.173, 5.46, 5.594], [10.049, 10.32, 12.034], [2.057, 3.175, 7.582], [10.387, 9.056, 6.001], [0.838, 9.677, 9.861], [5.102, 0.3, 5.987], [7.449, 6.762, 12.784], [5.566, 8.991, 8.337], [3.011, 2.809, 11.976], [1.039, 9.792, 11.452], [8.318, 3.595, 11.293], [7.103, 7.134, 5.504], [5.867, 6.56, 12.611], [1.957, 2.213, 5.168], [9.672, 6.156, 11.311], [1.336, 4.87, 5.684], [5.904, 9.58, 9.781], [8.099, 6.557, 11.284], [5.589, 2.509, 14.038], [0.208, 6.556, 10.16], [2.876, 1.594, 9.532], [7.288, 0.18, 11.722], [4.28, 7.57, 15.729], [0.43, 9.272, 17.302], [8.457, 4.452, 17.291], [1.222, 6.534, 20.063], [7.888, 6.924, 17.963], [8.072, 9.693, 17.072], [8.222, 5.169, 21.539], [9.972, 3.87, 21.168], [4.724, 1.285, 20.066], [4.724, 5.166, 21.535], [-0.029, 4.296, 17.472], [9.199, 7.59, 15.687], [9.978, 2.16, 14.495], [7.874, 6.058, 16.047], [6.47, 9.118, 21.165], [6.475, 3.873, 21.166], [1.835, 3.662, 17.766], [6.665, 8.576, 17.808], [6.47, 7.646, 19.773], [6.503, 7.679, 15.873], [1.221, 1.284, 20.067], [2.962, 6.008, 15.681], [1.221, 7.974, 21.588], [8.22, -0.084, 21.542], [3.208, 5.227, 17.502], [9.779, 0.452, 17.228], [9.97, 9.12, 21.166], [2.973, 2.395, 19.782], [9.972, 2.396, 19.78], [8.219, 7.975, 21.585], [4.725, 2.726, 21.592], [4.628, 6.585, 17.863], [1.648, 1.026, 17.682], [4.583, 3.694, 17.648], [4.331, 1.033, 18.004], [4.718, -0.084, 21.538], [9.972, 7.645, 19.776], [2.972, 7.647, 19.776], [1.12, 7.911, 14.483], [8.221, 6.534, 20.061], [3.187, 2.338, 16.964], [0.32, 5.25, 15.763], [4.721, 6.534, 20.061], [2.973, 3.87, 21.168], [6.395, -0.096, 14.679], [1.223, 5.165, 21.536], [6.448, 4.525, 15.772], [6.716, 3.312, 17.474], [1.232, 6.252, 17.936], [6.303, 1.804, 16.416], [0.668, 7.568, 16.326], [2.877, 3.553, 15.328], [8.223, 2.727, 21.592], [8.31, 1.668, 18.058], [9.969, 5.117, 19.58], [3.943, 7.699, 13.804], [8.222, 1.283, 20.068], [4.852, 9.134, 17.178], [1.221, 2.723, 21.596], [2.964, -0.132, 19.581], [2.631, 8.438, 16.414], [2.972, 5.119, 19.582], [9.968, -0.133, 19.583], [3.008, -0.551, 17.616], [4.722, 7.974, 21.589], [6.469, -0.132, 19.582], [8.026, 9.252, 14.951], [8.332, 2.971, 14.477], [1.219, -0.085, 21.54], [6.474, 5.118, 19.578], [6.475, 2.396, 19.779], [2.97, 9.121, 21.166], [7.074, 3.834, 12.236], [6.904, 3.862, 14.004], [1.339, 3.969, 11.808], [10.329, 2.432, 16.423], [3.627, 2.562, 13.8], [9.513, 0.216, 15.139], [3.942, 1.076, 15.351], [1.706, 4.757, 14.641], [7.806, 8.243, 13.31]]}, "run_times": ["melt and quench of 2 cells with the learned potential PET-MAD, 64 runs (153 atoms): 1,910 to 5,342 s each on 4 vCPUs (AMD EPYC, Intel Xeon).", "r²SCAN relaxation, 128 runs (153 atoms): 105 to 599 s each on 16 vCPUs (AMD EPYC, Intel Xeon).", "HSE06 single point, 3 runs (153 atoms): 315 to 392 s each on 16 vCPUs (AMD EPYC)."]}